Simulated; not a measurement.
{"formula": "Y2Ir2O7", "space_group": "Fd-3m", "property": "vacancy", "of": {"defect": "Y vacancy", "charge": 0}, "method": {"name": "r²SCAN supercell, relaxed in a fixed cell", "program": "dft", "known_error": "In 25 pure metals the vacancy's energy was 0.3 eV from the measured one on average and up to 1.1 eV off; no alloy or metallic compound was checked, and of magnetic compounds only two oxides, whose O vacancies were 0.3 and 0.9 eV too high."}, "notes": ["Those differ slightly, which adds to the error of any difference between the runs, and can by itself fail a check.", "It is in a ferromagnetic supercell of 88 atoms that repeats every 10.2 Å.", "In the compound the chemical potential of Y is at most its element's, and wherever it is lower, the vacancy costs less by as much.", "The values leave out spin–orbit coupling.", "The remaining notes are on the crystal's structure and ground state.", "Without a U, r²SCAN can turn an insulating oxide or halide with moments into a metal.", "The magnetic orders were compared without spin–orbit coupling, which is strong on Ir, and can change which is lowest.", "r²SCAN can give a metal moments that are too large, or that the real one lacks, and can choose the wrong order."], "caution": "The crystal's structure or ground state is in some doubt; see the notes after the results.", "structure": {"origin_choice": 2, "cell": {"a": 10.164}, "sites": [["Y", "16c", 0, 0, 0], ["Ir", "16d", 0.5, 0.5, 0.5], ["O", "8a", 0.125, 0.125, 0.125], ["O", "48f", 0.4128, 0.125, 0.125]], "relaxed_in": "r²SCAN", "starting_structure": "a calculated one from the Materials Project"}, "values": {"formation_energy_with_its_atom_put_in_its_element_eV": 9.0, "the_same_with_no_atom_moved_eV": 11.45, "element_as": "hcp Y (space group P6_3/mmc, ferromagnetic in r²SCAN, unlike the real metal; the moments lower it by about 40 meV per atom)", "change_of_net_moment_muB": -4.9}, "ground_state": {"method": "r²SCAN", "program": "dft", "energy_above_hull_meV_per_atom": 0, "magnetic_order": "ferromagnetic"}, "notes_on_the_results": {"notes": ["Relaxing moves the nearest atoms: 8 O by 0.07 to 0.26 Å outwards.", "A learned potential (PET-OMat) gave DFT its first guess, and found no other low minimum by pushing the atoms around this vacancy.", "The remaining notes are on the crystal's structure and ground state.", "The Ir ions lie on a symmetry axis and, by a rough count from the net moment, may have their d level partly filled, and no run started from a Jahn–Teller distortion that alternates from ion to ion. So r²SCAN could have missed a gap that needs such a distortion, or an order of the orbitals or charges.", "Spin–orbit coupling takes the ground state's density of states at the Fermi level from 0.25 to 0.39 per eV per atom.", "Spin–orbit coupling takes the ground state's largest spin moment from 0.50 to 0.26 μB."]}, "run_times": {"this_property": ["The learned potential PET-OMat, relaxations of a supercell with a vacancy (87 atoms, 1 defect position): 62 s on 16 vCPUs (AMD EPYC).", "r²SCAN relaxation in a fixed cell (87 atoms, 3×3×3 k-mesh, spin-polarised, 4 steps): 6.2 min on 16 vCPUs (AMD EPYC).", "r²SCAN single point, 2 runs (spin-polarised): 10 s (22 atoms, 8×8×8 k-mesh) and 50 s (87 atoms, 3×3×3 k-mesh) on 16 vCPUs (AMD EPYC).", "r²SCAN single point (22 atoms, 108 k-points, spin-polarised): 13 s on 4 vCPUs (AMD EPYC).", "r²SCAN single point (87 atoms, 128 k-points, spin-polarised): 14 min on 16 vCPUs (AMD EPYC).", "r²SCAN relaxation in a fixed cell (88 atoms, 3×3×3 k-mesh, spin-polarised, 5 steps): 69 s on 16 vCPUs (Intel Xeon).", "Together these used 6.2 vCPU-hours.", "Its runs, timed or not, include those on the perfect crystal, but not any shared ones behind its element's energy."]}}